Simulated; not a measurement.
{"formula": "TaNiB2", "space_group": "Pnma", "property": "Seebeck coefficient against doping and temperature", "of": {"carriers": "holes"}, "method": {"name": "Boltzmann equation at a constant relaxation time, on r²SCAN's bands with spin–orbit coupling", "program": "The DFT code and BoltzTraP2 26.3.1", "known_error": "In our tests on six undoped semimetals at 300 K, it had the wrong sign in four, and missed the measured coefficients by 9 to 177 μV/K. In later tests with the DFT code on ScAs and WSi₂, whose bands overlap by over 1 eV, it had the right signs, and missed their small coefficients by up to 7 μV/K. Our only test on a doped crystal whose bands overlap by over 0.1 eV in r²SCAN was Cu₃SbSe₄, which is really a semiconductor, and there it missed measured coefficients by up to 340 μV/K. Our checks add no k-points between the lines that a note describes, so a value can occasionally be off by several times what they show, above all where many bands cross near an edge, as in a supercell."}, "notes": ["Each mass is that of one parabolic band with as many holes and the same conductivity or Seebeck coefficient. Those are of the holes alone, and count the undoped crystal's own among them.", "The values without an axis are for grains of all orientations side by side.", "While one sign of carrier conducts, the coefficient depends on how the relaxation time changes with energy, and not on its length. The second set of values has scattering in proportion to the density of states, which in doped crystals missed measurements by more, nearly always falling short, and sometimes had the wrong sign. Among undoped semimetals it had the measured sign in CoSi, NbP, NbAs, TaAs and ScAs, but on r²SCAN's bands not in Fe₂VAl.", "The highest power factor is sought among the dopings of 10¹⁷ to 10²¹ per cm³ that give the coefficient the carriers' own sign, and leave the Fermi level within 0.5 eV of the overlap.", "Doping only moves the Fermi level in the static crystal's bands, which is crude at 10²¹ per cm³. Phonon drag and polarons are left out, and whether the crystal can be so doped or so heated isn't calculated."], "caution": "Some of these results are doubtful; see the notes after them.", "values": {"net_doping_per_cm3": [1e+18, 1e+19, 1e+20, 1e+21], "seebeck_coefficient_microvolt_per_K": {"300 K": [2, 2, 2, 3], "600 K": [2, 2, 3, 5], "900 K": [2, 2, 2, 5]}, "seebeck_coefficient_with_scattering_by_density_of_states_microvolt_per_K": {"300 K": [-6, -6, -7, -10], "600 K": [-9, -9, -10, -17], "900 K": [-9, -9, -10, -16]}, "seebeck_coefficient_by_axis_microvolt_per_K": {"a": {"300 K": [0, 0, 0, -1], "600 K": [-1, -1, -1, -1], "900 K": [-4, -4, -4, -4]}, "b": {"300 K": [1, 1, 1, 4], "600 K": [4, 4, 4, 7], "900 K": [7, 7, 7, 10]}, "c": {"300 K": [10, 10, 11, 16], "600 K": [12, 13, 14, 24], "900 K": [10, 10, 11, 21]}}, "conductivity_over_relaxation_time_1e18_per_ohm_m_s": {"300 K": [180, 180, 180, 180], "600 K": [180, 180, 180, 190], "900 K": [190, 190, 190, 190]}, "conductivity_over_relaxation_time_by_axis_1e18_per_ohm_m_s": {"a": {"300 K": [300, 300, 300, 300], "600 K": [300, 300, 300, 300], "900 K": [300, 300, 300, 300]}, "b": {"300 K": [170, 170, 170, 170], "600 K": [180, 180, 180, 180], "900 K": [180, 180, 180, 180]}, "c": {"300 K": [72, 72, 73, 79], "600 K": [79, 79, 79, 83], "900 K": [87, 87, 87, 90]}}, "undoped_seebeck_coefficient_microvolt_per_K": {"300 K": 2, "600 K": 2, "900 K": 2}, "undoped_seebeck_coefficient_with_scattering_by_density_of_states_microvolt_per_K": {"300 K": -6, "600 K": -9, "900 K": -9}, "undoped_seebeck_coefficient_by_axis_microvolt_per_K": {"a": {"300 K": 0, "600 K": -1, "900 K": -4}, "b": {"300 K": 1, "600 K": 4, "900 K": 7}, "c": {"300 K": 10, "600 K": 12, "900 K": 10}}, "undoped_conductivity_over_relaxation_time_1e18_per_ohm_m_s": {"300 K": 180, "600 K": 180, "900 K": 190}, "undoped_conductivity_over_relaxation_time_by_axis_1e18_per_ohm_m_s": {"a": {"300 K": 300, "600 K": 300, "900 K": 300}, "b": {"300 K": 170, "600 K": 180, "900 K": 180}, "c": {"300 K": 72, "600 K": 79, "900 K": 87}}, "undoped_carriers_of_each_sign_per_cm3": {"300 K": 2.8e+21, "600 K": 2.9e+21, "900 K": 3.2e+21}, "fermi_level_below_the_valence_band_top_eV": {"300 K": [0.52, 0.52, 0.52, 0.56], "600 K": [0.51, 0.51, 0.52, 0.55], "900 K": [0.51, 0.51, 0.51, 0.55]}, "conductivity_mass_in_electron_masses": {"300 K": [0.84, 0.84, 0.85, 0.93], "600 K": [0.89, 0.89, 0.9, 0.97], "900 K": [0.97, 0.97, 0.98, 1.0]}, "seebeck_mass_in_electron_masses": {"300 K": [1.3, 1.3, 1.3, 1.3], "600 K": [1.4, 1.4, 1.4, 1.5], "900 K": [1.4, 1.4, 1.5, 1.5]}, "highest_power_factor_over_relaxation_time_1e10_W_per_m_K2_s": {"300 K": null, "600 K": null, "900 K": null}, "doping_at_that_power_factor_per_cm3": {"300 K": null, "600 K": null, "900 K": null}, "seebeck_coefficient_at_that_power_factor_microvolt_per_K": {"300 K": null, "600 K": null, "900 K": null}, "overlap_of_these_bands_eV": 1.16}, "structure": {"cell": {"a": 5.992, "b": 3.108, "c": 8.132}, "sites": [["Ta", "4c", 0.133, 0.25, 0.1327], ["Ni", "4c", 0.0005, 0.25, 0.6159], ["B", "4c", 0.1715, 0.25, 0.8318], ["B", "4c", 0.241, 0.25, 0.4243]], "relaxed_in": "r²SCAN", "starting_structure": "a measured one from the Crystallography Open Database"}, "ground_state": {"method": "r²SCAN", "program": "dft", "energy_above_hull_meV_per_atom": 0, "magnetic_order": "none"}, "notes_on_the_results": {"notes": ["The undoped crystal's own electrons and holes change the coefficient by 10 μV/K or more up to 10²¹ per cm³ at 300 K, up to 10²¹ at 600 K and up to 10²¹ at 900 K, and the second set's often at heavier doping and lower temperature too. Those values hang on the overlap, and on giving electrons and holes the same relaxation time. r²SCAN can close a real gap. HSE06 gives these bands no gap.", "The bands have an overlap of 1.16 eV, against an overlap of 1.17 eV without spin–orbit coupling. A narrow gap or an overlap can change much with the method, and these results with it.", "Within 0.3 eV of their top, the valence bands have maxima at a point near k = (0, 0.48, 0.46) (2 valleys) and at a point near k = (0, 0.25, 0) (2 valleys, 0.16 eV lower). Here k is in the reciprocal axes of the conventional cell. Valleys with a barrier of under 15 meV between them count as one. Where two bands cross, the interpolation can make the crossing look like a valley.", "The sums count the calculated bands' states within 1.2 eV of the band edges, with BoltzTraP2's limit on the Fermi function's argument (fd._FD_XMAX) set to 60. For the second set, our script finds the mean squared velocity at each energy in bins of 0.005 meV, on up to eight randomly shifted k-meshes.", "BoltzTraP2 interpolated the bands from 2,991 k-points that symmetry leaves distinct, and misses further points in and around the overlap by about 2 meV. The crystal's lattice planes lie up to 8.1 Å apart, so each k-point near a band edge was put on a line of 12 across the zone, at right angles to those planes. As a check, the sums were repeated with lines of half as many, and with a Fourier series that is smoother from one line to the next, and on a coarser mesh of the interpolated bands, each time with other random shifts. That changes the given tables of Seebeck coefficients and conductivities by 3% or less, with a coefficient's size taken as at least 86 μV/K and at most 500. Any that it changes by over 5%, or doesn't give, is null, as is an axis's coefficient wherever its conductivity is. So is any mass or power factor that rests on one, or itself changes by over 10%, or whose best doping isn't settled.", "If the real crystal has a gap, even HSE06 may leave it too narrow or closed, since the structure was relaxed without one, which can move the bonds that set it.", "The undoped values hang on the overlap, and the coefficient above all on the assumption that electrons and holes have the same relaxation time. At 300, 600 and 900 K the two sets disagree even in its sign, so the bands alone don't settle it."]}, "run_times": {"this_property": ["r²SCAN+SOC single point with band energies, 7 runs (16 atoms, 360 k-points): from 31 s (bands at 60 k-points) to 51 s (bands at 141 k-points) on 16 vCPUs (AMD EPYC), summing to 5.0 min.", "r²SCAN+SOC single point with band energies, 9 runs (16 atoms, 360 k-points): from 41 s (bands at 241 k-points) to 5.5 min (bands at 242 k-points) on 16 vCPUs (Intel Xeon), summing to 21 min.", "BoltzTraP2, band interpolation and Boltzmann transport, 2 runs (16 atoms, 16 bands, 2,991 irreducible k-points): 3.0 to 3.8 min each on 16 vCPUs (AMD EPYC).", "BoltzTraP2, band interpolation and Boltzmann transport, 2 runs (16 atoms, 16 bands): 2.0 min (2,991 irreducible k-points) and 3.1 min (2,111 irreducible k-points) on 4 vCPUs (Intel Xeon).", "BoltzTraP2, band interpolation and search for valleys (16 atoms, 16 bands, 821 irreducible k-points): 23 s on 4 vCPUs (Intel Xeon).", "Together these used 9.1 vCPU-hours."]}}